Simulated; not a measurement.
{"formula": "V2O5", "space_group": "Pmmn", "property": "pair of antisites", "of": {"defect": "O and V on each other's sites", "charge": 0}, "method": {"name": "r²SCAN+rVV10 supercell, relaxed in a fixed cell", "program": "dft", "known_error": "It wasn't checked against measurement; in seven tests a larger cell changed it by up to 0.34 eV, and may change it by more where the two atoms aren't neighbours or leave their sites."}, "notes": ["Those differ slightly, which adds to the error of any difference between the runs, and can by itself fail a check.", "Only the neutral defect was calculated, though in a crystal with a gap a charged one may cost less.", "An element's sites are numbered in the order in which the structure lists them.", "The remaining notes are on the crystal's structure and ground state.", "A real form can lie above another if it is made at high pressure or temperature. DFT can also misrank two forms, as r²SCAN puts rutile above anatase, and hcp Co above bcc.", "In our tests on thirteen oxides of pentavalent V, the gap in r²SCAN was from 13% narrower than the measured one to 30% wider, and more often wider."], "caution": "The crystal's structure or ground state is in some doubt; see the notes after the results.", "values": {"energy_to_exchange_two_nearby_atoms_eV": null}, "structure": {"origin_choice": 2, "cell": {"a": 3.535, "b": 11.564, "c": 4.222}, "sites": [["V", "4e", 0.25, 0.1018, 0.1118], ["O", "2a", 0.25, 0.25, 1.0064], ["O", "4e", 0.25, 0.1032, 0.4852], ["O", "4e", 0.25, 0.5687, 0.9962]], "relaxed_in": "r²SCAN+rVV10", "starting_structure": "a measured one from the Crystallography Open Database"}, "ground_state": {"method": "r²SCAN+rVV10", "program": "dft", "energy_above_hull_meV_per_atom": 13, "magnetic_order": "none"}, "notes_on_the_results": {"notes": ["Its energy isn't settled. With both atoms back on their own sites, the supercell doesn't return to the crystal's state, but stays 3.50 eV above it. It changes the moments of atoms over 5.0 Å away by up to 0.6 μB, so either its own holes or electrons have settled far from it, or the whole supercell has turned magnetic. In a supercell of 112 atoms that repeats every 11.0 Å, the calculation gave 5.85 eV for the exchange of O3–V (1.87 Å). Relaxed again without the swap, the supercell stays 3.50 eV above the undistorted crystal, so the swap is set against the undistorted one, with only 0.05 eV taken off for that. The cell's net moment changed by 2.00 μB. A lone swap's energy in this crystal may be very different, so nothing here counts as a value. A learned potential (PET-OMat) finds the crystal itself ready to distort, which may be its own error, so DFT started from the undistorted crystal. Other minima weren't looked for, and one may be lower.", "The remaining notes are on the crystal's structure and ground state.", "The crystal lies 13 meV per atom above another structure of this formula, one from our own calculations in space group P4/n."]}, "run_times": {"this_property": ["The learned potential PET-OMat, relaxations of a supercell with an antisite pair, 2 runs (112 atoms, 4 defect positions): 1.9 to 3.0 min each on 16 vCPUs.", "r²SCAN+rVV10 relaxation in a fixed cell, 17 runs (112 atoms, 4 k-points): from 39 s (7 steps) to 7.3 min (spin-polarised, 22 steps) on 16 vCPUs, summing to 49 min.", "r²SCAN+rVV10 single point, 17 runs (112 atoms): from 40 s (4 k-points, spin-polarised) to 2.8 min (16 k-points, spin-polarised) on 16 vCPUs (AMD EPYC), summing to 19 min.", "r²SCAN+rVV10 single point, 2 runs (14 atoms): 8 s (128 k-points) and 10 s (32 k-points) on 4 vCPUs (AMD EPYC).", "r²SCAN+rVV10 single point, 3 runs (112 atoms, 4 k-points, spin-polarised): 2.8 to 3.3 min each on 16 vCPUs (AMD EPYC), summing to 9.3 min.", "Together these used 22 vCPU-hours.", "Its runs, timed or not, include those on the perfect crystal."]}}